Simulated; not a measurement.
{"formula": "LaZr2Fe9", "space_group": "R-3m", "property": "magnetocrystalline anisotropy and orbital moments", "method": {"name": "r²SCAN with spin–orbit coupling, in the projected form, by second variation, summed by tetrahedra, without the spins' canting", "program": "dft", "known_error": "On 20 ferromagnetic metals in our tests, given their measured structures and orders, it had the measured easy direction for 16 and the anisotropy constant within a factor of two for 10, but another order can reverse its sign. r²SCAN has no unique form for spins that can tilt. On 60 random magnets with small cells, in the DFT code but with smearing, older PAW data and coarser k-meshes, the spin–orbit part in its multicollinear form, which we trust less, differed from the projected form's by a median of 21%, and had the other sign for 6."}, "notes": ["The anisotropy is for 0 K, and includes the dipolar energy. We haven't tested the orbital moments against measurements.", "An element's sites are numbered as they come in the structure.", "The remaining notes are on the crystal's structure and ground state.", "r²SCAN puts the magnetic metals Cr, Fe and Co too low in energy beside many of their compounds, so one that has been made can seem unstable, most of all where that element is among its competing phases.", "r²SCAN can give a metal moments that are too large, or that the real one lacks, and can choose the wrong order."], "caution": "Some of these results are doubtful; see the notes after them.", "values": {"anisotropy_constant_MJ_per_m3": 0.35, "anisotropy_energy_meV_per_magnetic_atom": 0.045, "easy_axis": "c", "direction_is_clear_of_the_k_point_error": false, "spin_magnetisation_T": 1.19, "orbital_moments_μB": {"spins along c": {"La": -0.008, "Zr": -0.023, "Fe1": 0.035, "Fe2": 0.007, "Fe3": 0.047}, "spins along a": {"La": -0.013, "Zr": -0.022, "Fe1": 0.043, "Fe2": 0.04, "Fe3": 0.044}}}, "structure": {"cell": {"a": 5.078, "c": 24.382}, "sites": [["La", "3a", 0, 0, 0], ["Zr", "6c", 0, 0, 0.1431], ["Fe", "3b", 0, 0, 0.5], ["Fe", "6c", 0, 0, 0.3328], ["Fe", "18h", 0.1662, 0.8338, 0.2479]], "relaxed_in": "r²SCAN", "starting_structure": "a guess, made by putting other elements into a known structure and scaling its cell"}, "ground_state": {"method": "r²SCAN", "program": "dft", "energy_above_hull_meV_per_atom": 63, "magnetic_order": "ferrimagnetic"}, "notes_on_the_results": {"notes": ["Spin–orbit coupling is added to the collinear state by second variation. In r²SCAN the spin moments within atomic spheres are La −0.32, Zr −0.79, Fe1 2.39, Fe2 2.73, Fe3 2.59 μB. The magnetic atoms are taken to be those of Fe1, Fe2 and Fe3.", "The easy axis comes out as c. Spins at right angles to it, along a, cost 0.045 meV per magnetic atom more, so K = 0.354 MJ/m³, to within about 0.178 from the k-points and how they are summed. K is too near its error, so which direction is easier isn't settled.", "In meV per magnetic atom, the energy along a less that along c is made of −0.0156 from spin–orbit coupling in second variation with smearing, +0.0447 from removing the smearing and +0.0154 from the dipolar fields between the atoms (without a sample's shape). Half the change in each element's spin–orbit energy is La +0.1398, Zr +0.0044, Fe −0.1651. That splits what two elements cause together equally between them, and would add up to the first part if second order were exact. The shares leave out what removing the smearing adds, so they are at best a rough guide to which element causes the anisotropy.", "Orbital moments are means over a site's atoms, projected on orthogonalised (Löwdin) atomic orbitals, in second variation, and positive where parallel to the atom's spin.", "The anisotropy field 2|K|/M would be 0.75 T and the hardness 0.56, but no field, magnetic hardness or energy product is given as a value, since K's sign isn't settled.", "The elements' parts nearly cancel, so second variation may be far off a self-consistent result.", "The dipolar part is summed over the spin density of the run without spin–orbit coupling. It leaves out each atom's field on itself, taking an atom to be all the points that lie nearest to it. With touching spheres as the atoms, it would be +0.0166 meV per magnetic atom, in place of +0.0154.", "In its projected form, r²SCAN sees the spin density only along the direction that is being tested, so a tilt of the spins away from that direction has no exchange field. Symmetry lets the spins cant when they lie along some of these directions. The projected form leaves out the energy of that canting, which can exceed the whole anisotropy, and reverse its sign.", "The finest k-mesh has 6,912 points. The directions' energies are summed on it by tetrahedra, which have no smearing but converge more slowly with the k-mesh. The density, the spin and orbital moments and the elements' shares have a Gaussian smearing of 0.1 eV. The PAW data and the cutoff, of 561 eV, are the defaults of the DFT code."]}, "run_times": {"this_property": ["r²SCAN single point (12 atoms, 256 k-points, spin-polarised): 46 s on 4 vCPUs (Intel Xeon).", "NumPy and SciPy, dipolar sum over the spin density: 9 s on 4 vCPUs (Intel Xeon).", "r²SCAN single point with force-theorem magnetic anisotropy, continued from the converged state, 2 runs (12 atoms, 256 k-points, spin-polarised): 11 min (2,048-point k-mesh for the non-self-consistent bands) and 22 min (6,912-point k-mesh for the non-self-consistent bands) on 4 vCPUs (Intel Xeon).", "Together these used 2.2 vCPU-hours."]}}